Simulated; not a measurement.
{"formula": "SrTiO3", "space_group": "Pm-3m", "property": "point defect", "of": {"defect": "Nb on Ti's site"}, "method": {"name": "r²SCAN supercell at one k-point, searched from several starting structures in PBEsol, relaxed in VASP, given its energies by single points in our DFT code, corrected for its size, and set against HSE06's band edges, with VASP's changes of energy in a larger supercell of 130 atoms", "program": "VASP 6.6.1 for the supercells' structures, with our DFT code for their energies, our DFT code for the band edges and the permittivity, and pydefect 0.10.1 for the correction", "known_error": "Twenty donors' levels were 0.15 eV from measured ones on average, but the seven deeper than 0.1 eV were 0.4 off and the worst 1.4; formation energies were 0.5 eV off for Schottky and Frenkel pairs, nearly all in halides, and a like calculation of neutral oxygen vacancies was 0.8 eV off; those tests had no larger supercell. All those tests but the oxygen vacancies' had VASP's energies for the supercells, and not our DFT code's. The cells weren't relaxed again in our DFT code, which would usually change the energies only slightly."}, "notes": ["Only the nearest neighbours are listed, so longer bonds may be left out. In such a compound of Ti, HSE06's gap may be too wide as well as too narrow, and the levels' depths err with it. The edges' error also passes into the formation energies of charged states, and of those with a shallow or localised carrier.", "The remaining notes are on the crystal's structure and ground state.", "The gap in r²SCAN is typically 20 to 30% too narrow, by our tests."], "caution": "Some of these results are doubtful; see the notes after them.", "structure": {"cell": {"a": 3.907}, "sites": [["Sr", "1a", 0, 0, 0], ["Ti", "1b", 0.5, 0.5, 0.5], ["O", "3c", 0, 0.5, 0.5]], "relaxed_in": "r²SCAN", "starting_structure": "a measured one from the Crystallography Open Database"}, "values": {"host_band_gap_eV": 3.34, "stable_charges": [1, 0], "further_charges_may_be_stable": true, "transition_levels": [{"charges": "+1/0", "above_valence_band_eV": 3.34, "below_conduction_band_eV": 0.0, "kind": "shallow donor"}], "formation_energy_with_fermi_level_at_valence_band_top_eV": {"+1": -3.18, "0": 0.15}, "formation_energy_with_fermi_level_in_mid_gap_eV": -1.51, "growth_for_these_energies": {"favours_the_defect": "most", "chemical_potentials_from_elements_at_0_K_eV": {"Nb": -1.62, "Ti": -3.13}, "in_equilibrium_with": ["solid Sr₃Ti₂NbO₉ from Alexandria"]}}, "ground_state": {"method": "r²SCAN", "program": "our DFT code", "energy_above_hull_meV_per_atom": 0, "magnetic_order": "none"}, "notes_on_the_results": {"notes": ["The perfect crystal gains by a distortion that a defect or a carrier set off in another calculation, so it is probably unstable at 0 K, and these numbers are for the undistorted form.", "Charges from +1 to −1 were calculated, in a supercell of 60 atoms whose images lie 9.6 Å apart. There, at one mean-value k-point, away from Γ, VASP relaxed seven defect structures with PBEsol, and then, with r²SCAN, the best at each charge that the defect held. A relaxation stops, often at its first step in the second functional, once it is predicted to gain under 4 meV more in the first or 8 meV in the second, and that gain is counted. One that runs out of steps may have up to 50 meV left. The size correction (after Kumagai and Oba) uses a static permittivity taken as over 200. In our DFT code's perturbation theory with r²SCAN a polar vibration is imaginary, at 87i cm⁻¹, so the crystal has no static permittivity of its own, and that vibration is taken as real and very soft.", "Aligned by the mean electrostatic potential, HSE06's valence-band top lies 0.70 eV below r²SCAN's, and its conduction-band bottom 0.40 eV above r²SCAN's, whose gap is 2.24 eV with the supercell's settings. Unless it is said below, a deep level stays put while those edges move, so its depth changes by that edge's shift.", "The formation energies and levels are from single points in our DFT code with r²SCAN, at the same k-point, on the structures that VASP relaxed: the perfect cell's and the defect's at a charge of +1. The elements' energies are our DFT code's too, as the chemical potentials are. The structures, the spins, the orbitals that decide which states count, the band masses and the changes in the larger supercell are VASP's. So are r²SCAN's own gap and band edges above.", "With r²SCAN, VASP also relaxed the states that are stable or nearly so in a larger supercell, of 130 atoms whose images lie 12.4 Å apart, and corrected them likewise. That changed their energies by +0.01 eV at +1. The results include those changes, while the structures and any other state's energy are the first cell's. Counting from the valence-band top, the first cell alone gave (+1/0) shallow, under 0.01 eV from the conduction-band bottom by a hydrogen-like model.", "The level (+1/0) is shallow: no deeper state of its electron was found by a search that began in PBEsol, and a hydrogen-like model with a calculated band mass of 0.9 free-electron masses binds it by under 0.01 eV.", "At a charge of +1, it has 6 O at 1.98 Å, where Ti had 6 O at 1.95 Å.", "Where Nb has a partly filled d or f shell, its levels are less sure, since r²SCAN misplaces such a shell. At a charge of −1 each of the search's usual starting structures that settled in PBEsol left the extra electrons in its conduction band, which lies too low, or just below it, in an orbital that reaches far from the defect. In the perfect supercell, the best of nine other k-points puts the lowest empty level 0.10 eV higher than the usual one does. So three distorted starting structures were relaxed again at that k-point, whose total energies can't be set against the usual one's. None gave a settled structure with those electrons localised below the usual k-point's conduction band. A DX centre isn't ruled out.", "O₂ is taken as no richer than at 1000 K and 1 bar, and all else is at 0 K. With the Fermi level less than 3.18 eV above the valence-band top its energy is below zero, so it would form until it had pushed the Fermi level back."]}, "run_times": {"this_property": ["Our DFT code, r²SCAN single point, 3 runs: from 6 s (5 atoms, 128 k-points) to 28 s (60 atoms, 1 k-point, charged cell) on 4 vCPUs (Intel Xeon), summing to 45 s.", "Our DFT code, HSE06 single point (5 atoms, 128 k-points): 5 s on 16 vCPUs (AMD EPYC).", "Our DFT code, r²SCAN single point with band energies (5 atoms, 500 k-points, bands at 4 k-points): 4 s on 4 vCPUs (AMD EPYC).", "Our DFT code, r²SCAN DFPT Γ-point phonons, permittivity and Born charges with their ground state (5 atoms, 256 k-points, 256-point k-mesh for the density and further k-points of its own for the field's response): 16 s on 4 vCPUs (Intel Xeon 6975P-C).", "pydefect, finite-size charge corrections, 9 runs: 2 to 3 s each on 4 vCPUs (AMD EPYC), summing to 23 s.", "Its runs, timed or not, include those on the perfect crystal, and any on an element, but not those behind its hull of competing phases."]}}